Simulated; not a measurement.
{"formula": "ZnInGaO4", "space_group": "R3m", "property": "point defect", "of": {"defect": "H on O's site", "site": ["O", "3a", 0, 0, 0.3553]}, "method": {"name": "HSE06 supercell at one k-point, with the atoms relaxed from where r²SCAN left them after a search in PBEsol, and corrected for its size, with r²SCAN's changes of energy in a larger supercell of 175 atoms", "program": "VASP 6.6.1, with our DFT code for the band gap and the permittivities, and pydefect 0.10.1 for the correction", "known_error": "This sort of defect wasn't checked systematically, but donors' levels deeper than 0.1 eV were 0.3 eV from measured ones on average, and anion vacancies' 0.5 eV; those tests had no larger supercell and no relaxation in the hybrid. This method failed a later check on impurities of many sorts, though it would have passed without the cases in Ge. It missed 11 of 52 measured levels, and we allowed at most a fifth. With each missed one put at a band edge, it was off by 17% of the gap on average, and a guess of mid-gap by 24%. That leaves out 54 more, which it hadn't settled or hadn't been run for. Of the 33 in hosts other than Ge it missed 2, and was off by 9%, against that guess's 24%."}, "notes": ["A DX centre isn't ruled out, since the search has missed that deep state of charge −1 in other such donors. Only the nearest neighbours are listed, so longer bonds may be left out. An element's sites are numbered in the order in which the structure lists them.", "The remaining notes are on the crystal's structure and ground state.", "The gap of an oxide of Zn, Cd, In or tetravalent Sn in r²SCAN is often half the real one."], "caution": "Some of these results are doubtful; see the notes after them.", "values": {"host_band_gap_eV": 3.03, "stable_charges": [1, 0], "further_charges_may_be_stable": true, "transition_levels": [{"charges": "+1/0", "above_valence_band_eV": 3.0, "below_conduction_band_eV": 0.03, "kind": "shallow donor"}]}, "structure": {"cell": {"a": 3.311, "c": 25.764}, "sites": [["Zn", "3a", 0, 0, 0], ["In", "3a", 0, 0, 0.2157], ["Ga", "3a", 0, 0, 0.4316], ["O", "3a", 0, 0, 0.0977], ["O", "3a", 0, 0, 0.3553], ["O", "3a", 0, 0, 0.5074], ["O", "3a", 0, 0, 0.9235]], "relaxed_in": "r²SCAN", "starting_structure": "a calculated one from the Materials Project"}, "ground_state": {"method": "r²SCAN", "program": "our DFT code", "energy_above_hull_meV_per_atom": 22, "magnetic_order": "none"}, "notes_on_the_results": {"notes": ["Charges from +1 to −1 were calculated, in a supercell of 63 atoms whose images lie 9.9 Å apart. There, at one mean-value k-point, away from Γ, VASP relaxed 24 defect structures with PBEsol, and then, with r²SCAN, the best at each charge that the defect held. A relaxation stops, often at its first step in the second functional, once it is predicted to gain under 4 meV more in the first or 8 meV in the second, and that gain is counted. One that runs out of steps may have up to 50 meV left. The size correction (after Kumagai and Oba) uses a static permittivity of 9.4 to 13.0 by axis. Each of three sites of O had its own search through the charges. The numbers here are for the site O2, on which the defect costs least in r²SCAN, to within 0.05 eV, at a charge of +1. Of the four sites that O has, only three were calculated.", "VASP then relaxed the perfect cell and two of the defect's structures in HSE06, on the same lattice. The perfect cell's atoms moved by up to 0.02 Å, which gained 0.02 eV, and the defect's structures were given the same moves beforehand. The valence-band top is the perfect cell's highest level, moved by r²SCAN's step from its k-point to the true top. The gap of 3.03 eV is HSE06's by our DFT code on r²SCAN's structure, plus the 0.02 eV by which relaxing widened it at the cell's k-point.", "With r²SCAN, VASP also relaxed the states that are stable or nearly so in a larger supercell, of 175 atoms whose images lie 12.8 Å apart, and corrected them likewise. That changed their energies by 0.00 eV at +1. HSE06 wasn't run in that cell, and its energies at those charges are given the same changes.", "As the Fermi level rises through the gap, the defect's charge goes from +1 to 0. (+1/0) is shallow: no deeper state of its electron was found, and a hydrogen-like model with a calculated band mass of 0.23 free-electron masses binds it by roughly 0.029 eV. No negative state was found to be stable in the gap.", "Counting from the valence-band top, the study from r²SCAN's energies, in HSE06's gap of 3.01 eV on r²SCAN's structure, has (+1/0) shallow, about 0.029 eV from the conduction-band bottom by a hydrogen-like model.", "At a charge of +1, it has 3 Zn at 1.91 Å, where O had 1 Ga at 1.97 Å and 3 Zn at 2.00 Å, and lies 0.4 Å off the site.", "In HSE06 some of the charge is in a band at a charge of 0, so that state is left out.", "The defect's own relaxation in HSE06 gained 0.01 eV at +1.", "The levels on the other sites are only for information, and are from r²SCAN's energies in the first supercell, counted from HSE06's valence-band top. On O4 it costs 0.40 eV more in mid-gap, and has (+1/0) shallow, about 0.029 eV from the conduction-band bottom by a hydrogen-like model. On O1 it costs 0.73 eV more in mid-gap, and has (+1/0) shallow, about 0.029 eV from the conduction-band bottom by a hydrogen-like model.", "These further numbers aren't settled. A state at a charge of 0 isn't counted, since some of the charge is in a band. If it is counted, then by HSE06's own states, at +1 and 0, (+1/0) lies 0.65 eV inside the conduction band. The energy of so spread an electron depends on the cell. At its one k-point, the perfect crystal's lowest empty level lies 0.98 eV above the conduction-band bottom, and the electron gains up to 0.18 eV by exchange with itself.", "A shallow level's depth isn't the hybrid's own, since the model takes its mass and permittivity from the study in r²SCAN. HSE06 often makes so wide a gap too narrow, by a few tenths of an eV or, in the widest, by over 2 eV, so levels may lie further from one edge or both than is given, and one just inside the true gap may be missed."]}, "run_times": {"this_property": ["Our DFT code, r²SCAN single point (7 atoms, 121 k-points): 4 s on 4 vCPUs (AMD EPYC).", "Our DFT code, HSE06 single point with band energies (7 atoms, 121 k-points, bands at 3 k-points): 31 s on 16 vCPUs (AMD EPYC).", "Our DFT code, r²SCAN single point with band energies (7 atoms, 432 k-points, bands at 4 k-points): 5 s on 4 vCPUs (AMD EPYC).", "Our DFT code, r²SCAN DFPT Γ-point phonons, permittivity and Born charges with their ground state (7 atoms, 256 k-points, 256-point k-mesh for the density and further k-points of its own for the field's response): 15 s on 16 vCPUs (AMD EPYC).", "pydefect, finite-size charge corrections, 23 runs: 2 to 3 s each on 4 vCPUs (AMD EPYC), summing to 64 s.", "Its runs, timed or not, include those on the perfect crystal, and the semilocal search for the defect's structures."]}}